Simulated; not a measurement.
{"formula": "TiNi4Pt3", "space_group": "I4/mmm", "property": "optical response and colour of a metal", "method": {"name": "r²SCAN", "program": "dft", "known_error": "In our tests on 21 metals, its reflectance near 633 nm missed the measured one by 4 percentage points in the median, but by 19 to 28 in copper, TiN and AuAl₂, and in an earlier test by 38 in VN."}, "notes": ["The spectrum is that of independent particles, without local fields or spin–orbit coupling. The free electrons' damping isn't calculated, but taken as 0.1 eV. The transitions between bands are smeared by 0.1 eV, and their lifetimes, which would smooth peaks and dips, are left out.", "A reflectance is a flat surface's at normal incidence, and the colour is that of its mirror reflection in daylight. They and ε are means over polarisations. The film is free-standing and has that mean ε, and the sunlight is AM1.5G. The sphere is far smaller than the wavelength, and a value for a range is a mean over photon energy.", "These are the figures of the magnetic order that is given, and can change much with that order. The plasma energy and colour can be far off if the moments are false.", "The lowest plasmon is taken as the first energy at which ε₁ rises through zero with an ε₂ under 2, or under 5 if that zero is sharp. The strongest peak of energy loss can lie far higher. Over 8 eV ε₁ often grazes zero, so the plasmon can be many eV wide, and another zero could have counted. Its energy hasn't been tested against measurement."], "caution": "The crystal's structure or ground state is in some doubt; see the notes after the results.", "structure": {"cell": {"a": 3.771, "c": 14.446}, "sites": [["Ti", "2a", 0, 0, 0], ["Ni", "8g", 0, 0.5, 0.1227], ["Pt", "2b", 0, 0, 0.5], ["Pt", "4e", 0, 0, 0.2535]], "relaxed_in": "r²SCAN", "starting_structure": "a calculated one from the Alexandria database"}, "values": {"unscreened_plasma_energy_of_free_electrons_eV": 3.64, "least_unscreened_plasma_energy_over_polarisations_eV": 2.61, "polarisation_of_plasmon_and_onset": "across c", "lowest_plasmon_eV": 22.79, "interband_onset_eV": null, "reflectance_percent": {"450 nm": 67, "550 nm": 65, "633 nm": 67, "650 nm": 67}, "permittivity_at_633_nm": {"ε1": -11, "ε2": 32}, "interband_ε2": {"0.5 eV": 119, "0.75 eV": 96, "1 eV": 70, "1.25 eV": 51, "1.5 eV": 45, "2 eV": 30, "3 eV": 17, "5 eV": 5.7}, "plasmonic_quality_−ε1/ε2_at_633_nm": 0.33, "colour_CIELAB": {"L*": 85, "a*": 2, "b*": -1, "C*": 3}, "sunlight_absorbed_by_an_opaque_piece_percent": 30, "daylight_through_a_10_nm_film_percent": 14, "width_of_hyperbolic_range_eV": 0.0, "absorption_of_a_small_sphere_in_water_um2_per_um3": {"400 to 700 nm": 10, "700 to 1350 nm": 2.9}, "mean_interband_ε2_from_800_to_2500_nm": 73}, "ground_state": {"method": "r²SCAN", "program": "dft", "energy_above_hull_meV_per_atom": 87, "magnetic_order": "ferrimagnetic", "kind_of_order_is_decided_in_this_method": false}, "notes_on_the_results": {"notes": ["The free electrons' plasma energy is 3.64 eV (4.1 across c and 2.6 along c). The plasmon is given for light polarised across c, where the crystal conducts best. That polarisation's ε₁ first rises through zero at 9.16 eV, but with an ε₂ of 3.3 that is too damped to count as a plasmon. With such a loss a zero counts only if its width is under a fifth of its energy, and this one's width is more than that energy. The lowest zero that is sharp, or has little loss, is the plasmon at 22.79 eV.", "For light polarised across c, the ε₂ of the transitions between bands is already over 1 at 0.3 eV, the lowest energy that is looked at, so no onset is given. A clear window, in which it stays under 1 just above the plasmon, is looked for only where the plasmon lies under 5 eV.", "At 633 nm, depending on the polarisation, it reflects 65% across c and 70% along c, a contrast of 5 points.", "The absorption of a small sphere of it in water has no strong, clear peak between 0.5 and 5 eV, but rises to 93 μm² per μm³ by 5 eV. The sphere's plasmon needs ε₁ near −3.5 and a small ε₂.", "From 0.3 eV, the lowest energy that is looked at, to 1.30 eV, ε₁ is negative for one polarisation and positive for another, and that is the widest of several such stretches. But to count as hyperbolic it has to be larger in size than ε₂ in both, and no such range is 0.05 eV wide. Within that stretch it comes nearest at 0.33 eV, where ε is −75 + 219i across c and 41 + 120i along c.", "The remaining notes are on the crystal's structure and ground state.", "The magnetic order is undecided, since the lowest states are too close to rank with confidence. DFT often gives a metal weak moments that the real one lacks, so this one's may not be real."]}, "run_times": {"this_property": ["r²SCAN single point with independent-particle optics (8 atoms, 1,024 k-points, 512-point k-mesh for the optics, 143 bands, k·p interpolation between the k-points, spin-polarised): 3.6 min on 4 vCPUs (AMD EPYC)."]}}